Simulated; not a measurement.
{"formula": "Ni6IrZn5", "space_group": "Immm", "property": "electric field gradients and quadrupole couplings", "method": {"name": "r²SCAN", "program": "our DFT code", "known_error": "These runs use's own PAW data, which differ from the ground state's."}, "notes": ["The gradients are for atoms at rest. Vzz is the tensor's principal value of largest size. A coupling is the size of eQVzz/h, for the isotope's tabulated quadrupole moment Q (Stone, IAEA, INDC(NDS)-0833, 2021). A site's number counts its element's sites in the structure's order.", "Spin–orbit coupling is left out, which can move the gradients at and beside Ir. In our tests it moved some heavy elements' by next to nothing, and Bi's in Bi₂Se₃ by over half."], "caution": "Some of these results are doubtful; see the notes after them.", "values": {"sites": {"Ni1": {"Vzz_1e21_V_per_m2": -1.64, "asymmetry": 0.4, "isotope": "61Ni", "quadrupole_coupling_size_MHz": 6.42, "highest_NQR_line_MHz": 3.3}, "Ni2": {"Vzz_1e21_V_per_m2": 2.11, "asymmetry": 0.71, "isotope": "61Ni", "quadrupole_coupling_size_MHz": 8.28, "highest_NQR_line_MHz": 4.48}, "Ir": {"Vzz_1e21_V_per_m2": -5.0, "asymmetry": 0.72, "Vzz_axis": "along b", "isotope": "191Ir", "quadrupole_coupling_size_MHz": 98.6, "highest_NQR_line_MHz": 53.4}, "Zn1": {"Vzz_1e21_V_per_m2": 1.68, "asymmetry": 0.78, "isotope": "67Zn", "quadrupole_coupling_size_MHz": 4.94, "highest_NQR_line_MHz": 1.36}, "Zn2": {"Vzz_1e21_V_per_m2": 0.99, "asymmetry": 0.76, "isotope": "67Zn", "quadrupole_coupling_size_MHz": 2.92, "highest_NQR_line_MHz": 0.803}, "Zn3": {"Vzz_1e21_V_per_m2": 1.59, "asymmetry": 0.81, "isotope": "67Zn", "quadrupole_coupling_size_MHz": 4.69, "highest_NQR_line_MHz": 1.28}}}, "structure": {"cell": {"a": 3.757, "b": 6.767, "c": 11.102}, "sites": [["Ni", "4g", 0, 0.2583, 0], ["Ni", "8l", 0, 0.2429, 0.3329], ["Ir", "2b", 0, 0.5, 0.5], ["Zn", "2c", 0.5, 0.5, 0], ["Zn", "4i", 0, 0, 0.1624], ["Zn", "4j", 0.5, 0, 0.3306]], "relaxed_in": "r²SCAN", "starting_structure": "a calculated one from the Alexandria database"}, "ground_state": {"method": "r²SCAN", "program": "our DFT code", "energy_above_hull_meV_per_atom": 40, "magnetic_order": "none"}, "notes_on_the_results": {"notes": ["By Löwdin's projections in our DFT code, Ir's d orbitals hold 8.30 electrons, and dxy + dx²−y² − (dxz + dyz)/2 − dz² is +0.08, with z along the axis of Vzz. These counts move charge from anions to cations, so they compare only between sites with like neighbours, and to about 0.03 electron. A positive imbalance makes Vzz more positive, but uneven p orbitals, which aren't counted, often outweigh it.", "The gradient at Ir is less sure than the known error says.", "The gradient at Ni1 and Ni2 is less sure than the known error says. In our repeats of gradients over 0.3 × 10²¹ V/m² that passed our other checks, our DFT code's and VASP's sizes differed by over a quarter at 17 of 48 sites of Ni, against 4% of the sites of most other elements.", "At Ni1, Ni2, Zn1, Zn2 and Zn3, a coarser mesh of k-points may change the gradient by up to a quarter, or by 0.04 × 10²¹ V/m² where it is small.", "Where the asymmetry is near 1, Vzz's sign and axis say little."]}, "run_times": {"this_property": ["Our DFT code, r²SCAN single point with electric field gradients (12 atoms, 1,296 k-points): 2.7 min on 4 vCPUs (Intel Xeon).", "Our DFT code, r²SCAN single point with electric field gradients on a coarser k-mesh as a check (12 atoms, 675 k-points): 52 s on 4 vCPUs (Intel Xeon).", "Our DFT code, r²SCAN single point (12 atoms, 800 k-points): 1.8 min on 16 vCPUs (AMD EPYC).", "Together these used 43 vCPU-minutes."]}}